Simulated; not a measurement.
{"formula": "Y3.75Er1.25Si3", "space_group": "P6_3/mcm", "property": "random alloy", "of": {"alloy": "(Y1-xErx)5Si3", "x": 0.25}, "method": {"name": "r²SCAN on a special quasirandom cell of 64 atoms, at 0 K and without the entropy of mixing", "program": "Our DFT code, and icet 4.0 for the arrangement", "known_error": "We have no test on such alloys, and in our tests on eight alloys of two metals, the mixing energy missed the measured or fitted one by 17 meV per atom on average, and by 48 in Cu–Au."}, "notes": ["Holding 4f in the core leaves false steps in volume: in our tests on insulators it was about 2% too large with Pr or Nd and 1 to 2% too small with Dy to Tm, against about 0.5% too large with La, Y or Lu. So the end members' difference in size, and the mixing energy that comes from it, can be far off where that difference is small.", "Er is spread evenly over 2 kinds of site, though real atoms may prefer one.", "Er is calculated as trivalent, with its 4f electrons held in the core, so their moment and levels are left out. Its PAW file is pslibrary's, regenerated with an added f projector that was set by agreement with VASP.", "Holding 4f in the core leaves false steps in formation energy from one lanthanide to the next. Gd's and Lu's, with 4f in the valence, are 0.15 and 0.2 too weak on that scale. The steps are smaller in alloys. A frozen 4f shell overstates the lanthanides' contraction."], "structure": {"cell": {"a": 8.424, "c": 6.366}, "sites": [[{"Y": 0.75, "Er": 0.25}, "4d", "1/3", "2/3", 0], [{"Y": 0.75, "Er": 0.25}, "6g", 0.2433, 0, 0.25], ["Si", "6g", 0.6062, 0, 0.25]], "relaxed_in": "r²SCAN", "starting_structure": "one between the relaxed Y5Si3 and Er5Si3, both begun in the structure of Y5Si3, which is a calculated one from the Materials Project"}, "values": {"mixing_energy_meV_per_atom": 1.8, "interaction_parameter_eV_per_shared_site": 0.016, "formation_energy_eV_per_atom": -0.785, "density_g_per_cm3": 5.32, "volume_Å3_per_atom": 24.45, "volume_above_vegards_law_percent": 0.0}, "ground_state": {"method": "r²SCAN", "program": "our DFT code", "energy_above_hull_meV_per_atom": 2}, "notes_on_the_results": {"notes": ["The mixing energy takes the end members on the cell's own k-points, and would be 1.8 meV per atom with them on their usual meshes. In our tests on small cells of metals, the k-points left errors of up to 4 meV per atom in the mixing energy.", "Neither end member was found to have moments outside the 4f shells of Er, which are held in the core, and the cell was calculated without spin.", "The structure is the supercell's average, in Y5Si3's symmetry, and the atoms lie up to 0.03 Å from its sites. A learned potential took the relaxation's first steps, and DFT finished it.", "The formation energy is relative to hcp Er (taken without spin, though weak 5d moments would lower that metal by about 20 meV per atom in r²SCAN with 4f frozen), hcp Y (ferromagnetic in r²SCAN, unlike the real metal; the moments lower that metal by about 40 meV per Y atom) and diamond Si."]}, "run_times": {"this_property": ["Our DFT code, r²SCAN single point, 11 runs: from 14 s (16 atoms, 288 k-points) to 2.8 min (32 atoms, 75 k-points, spin-polarised, light settings) on 4 vCPUs, summing to 9.2 min.", "Our DFT code, r²SCAN relaxation (16 atoms, 150 k-points, 4 steps): 59 s on 4 vCPUs (AMD EPYC 7R43).", "Our DFT code, r²SCAN single point with band energies (16 atoms, 150 k-points, bands at 78 k-points): 3 s on one H100 GPU.", "The learned potential PET-OMat, first guess at the structure, which DFT may not use (16 atoms): 10 s on 4 vCPUs (Intel Xeon).", "Our DFT code, r²SCAN single point, 6 runs (16 atoms): from 12 s (150 k-points, light settings) to 96 s (288 k-points) on 4 vCPUs (AMD EPYC), summing to 4.5 min.", "Our DFT code, r²SCAN single point, 9 runs: from 9 s (16 atoms, 150 k-points, spin-polarised, light settings) to 3.1 min (64 atoms, 72 k-points) on 16 vCPUs (AMD EPYC), summing to 6.1 min.", "Our DFT code, r²SCAN relaxation, 2 runs: 12 s (16 atoms, 150 k-points, 5 steps) and 2.6 min (64 atoms, 36 k-points, 4 steps) on 16 vCPUs (AMD EPYC).", "Our DFT code, r²SCAN single point with band energies (16 atoms, 175 k-points, bands at 78 k-points): 11 s on 16 vCPUs (AMD EPYC).", "The learned potential PET-OMat, relaxations of the shaken end members, with the choice of their supercell (64 atoms): 22 s on 4 vCPUs (Intel Xeon).", "icet and the learned potential PET-OMat, search for a special quasirandom structure, and its relaxation to start DFT from (64 atoms): 27 s on 4 vCPUs (Intel Xeon).", "Together these used 3.5 vCPU-hours and 3 s of an H100.", "Its runs, timed or not, include those on its pure end members."]}}